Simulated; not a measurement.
{"formula": "Sr2BiNiO6", "space_group": "I4/m", "property": "lattice thermal conductivity", "of": {"temperature_K": 600}, "method": {"name": "the phonons' Boltzmann equation with three-phonon, four-phonon and isotope scattering but none by spins, and wave-like tunnelling between branches, on forces from r²SCAN+U", "program": "The DFT code, phono3py 4.13 and FourPhonon 1.3, with our own scripts for the force constants", "known_error": "In our tests near 300 K, some in PBEsol, crystals that were too anharmonic for this method or had imaginary modes came out at 0.3 to 4 times the measured value."}, "notes": ["The crystal is taken as perfectly ordered, and any mixing of its elements on one kind of site, as in a solid solution, would usually lower the conductivity, and greatly if their masses differ widely.", "The forces are those of the ferromagnetic state that was calculated, at 0 K. Heat that the spins carry is left out, and so is their scattering of phonons. That scattering would lower the lattice's part, above all where the spins are disordered. In our test at 300 K, MnF₂, MnO and MnTe, and NiO and Fe₂O₃ with a U, came out at 0.7 to 1.4 times their measured conductivities, but Cr₂O₃ at 3.4 times.", "An element's sites are numbered in the order in which the structure lists them.", "Wavevectors q are in the reciprocal axes of the conventional cell.", "The vibrations are calculated without spin–orbit coupling, which can shift them with such heavy atoms.", "The remaining notes are on the crystal's structure and ground state.", "In our tests on oxides, the gap in r²SCAN with a U missed measured ones by 0.5 eV on average, and was about as often too wide as too narrow.", "r²SCAN+U can choose the wrong magnetic order, or give one to a crystal that really has none."], "caution": "Some of these results are doubtful; see the notes after them.", "values": {"conductivity_W_per_m_K": null}, "structure": {"cell": {"a": 5.524, "c": 8.447}, "sites": [["Sr", "4d", 0, 0.5, 0.25], ["Bi", "2a", 0, 0, 0], ["Ni", "2b", 0, 0, 0.5], ["O", "4e", 0, 0, 0.2448], ["O", "8h", 0.2052, 0.322, 0]], "relaxed_in": "r²SCAN+U (U = 2.4 eV on Ni)", "starting_structure": "a calculated one from the Alexandria database"}, "ground_state": {"method": "r²SCAN+U", "program": "dft", "energy_above_hull_meV_per_atom": 57, "magnetic_order": "ferromagnetic"}, "notes_on_the_results": {"notes": ["The conductivity isn't settled, since at 600 K the calculated widths of its phonons are on average 11.7% of their frequencies, and we trust this perturbation theory only up to 8%. The fitted force constants give no imaginary phonon.", "The solution itself came to 1.33 W/(m K), as a mean over directions. That and the figures below may be far off, and count as no values. In our tests, crystals that were too anharmonic mostly came out at 0.4 to 0.9 times their measured conductivities, but CuI at 4 times. The force constants were fitted to the forces in 128 randomly displaced supercells, without the long-range forces of Born charges, for which the crystal's gap in r²SCAN+U is too narrow.", "By direction, the solution came to 1.25 W/(m K) in the plane of a and b, and 1.49 along c.", "The heat capacity is 3.06 MJ/(m³ K). In displacements as large as classical thermal motion's, the cubic forces are 26% of the harmonic ones. The strongest bonds set that figure, which says little of a loosely held atom. Over all the modes, most of which carry little heat, the phonons' widths are on average 11.7% of their frequencies. Four-phonon collisions make 19% of the scattering of those that carry the heat.", "Half of the heat is carried by phonons below 67 cm⁻¹, and nine tenths below 329, in a spectrum that reaches 638 and whose widest gap runs from 425 to 458. Half is carried by free paths of over 2.4 nm, in modes that hold 1.6% of the heat capacity. Half is carried by phonons that are faster than 2.4 km/s, and half by those that live longer than 1.1 ps. These medians follow whichever modes still carry the heat, so more scattering can raise them.", "By frequency, in steps of 100 cm⁻¹ from zero, the shares of the heat are 66, 15, 8, 6, 1 and 4%, with 1% above 600. By branch, counted from the lowest at each wavevector, the first 6 carry 15, 31, 19, 3, 2 and 2%, and the other 24 together 29%.", "These are the 8 modes with the largest shares of the heat on this mesh of 810 wavevectors, each with its number of equivalent wavevectors, its frequency, speed and lifetime, and their joint share: branch 2 at q = (1/9, 0, 0), ×4, 22 cm⁻¹, 3.5 km/s, 19 ps, 7.7%; branch 3 at q = (1/9, 0, 0), ×4, 38 cm⁻¹, 5.5 km/s, 5.1 ps, 5.2%; branch 3 at q = (1/9, 1/9, 0), ×4, 54 cm⁻¹, 5.4 km/s, 3.4 ps, 3.0%; branch 2 at q = (1/9, 0, 1/5), ×8, 32 cm⁻¹, 3.1 km/s, 4.0 ps, 2.5%; branch 3 at q = (0, 0, 1/5), ×2, 39 cm⁻¹, 4.8 km/s, 4.8 ps, 2.3%; branch 3 at q = (1/9, 0, 1/5), ×8, 52 cm⁻¹, 4.8 km/s, 1.4 ps, 2.0%; branch 2 at q = (2/9, 0, 0), ×4, 43 cm⁻¹, 3.1 km/s, 6.4 ps, 1.6%; branch 1 at q = (1/9, 0, 1/5), ×8, 27 cm⁻¹, 2.4 km/s, 3.6 ps, 1.4%. The modes nearest Γ also stand for the longer waves that the mesh misses, so their shares, and those of the lowest frequencies, depend on the mesh. The four-phonon rates are sampled at random, so the lifetime and share of a mode that is scattered mostly that way can be far off.", "It would be 16% higher without four-phonon scattering, the same with one isotope of each element, and 1% lower by relaxation times, which treat every collision as resisting the flow. Tunnelling between modes gives 39% of it, or 0.51 W/(m K), which is left out of the shares of the heat above. Our own correction for the longest sound waves, which phono3py's mesh samples poorly, gives 7% of the conductivity. In grains of 100 nm, whose walls scatter every phonon, it is 1.25 W/(m K), or 94% as much. That includes 0.51 W/(m K) of tunnelling, which was calculated again with the walls' scattering added to the modes' widths. Of the heat in those grains, tunnelling aside, half is carried below 73 cm⁻¹ and nine tenths below 341, and the lowest three branches carry 62%. With tunnelling, the conductivity within such a grain is 1.15 W/(m K) along a, 1.15 along b and 1.45 along c. Tunnelling isn't calculated again for the mean values without four-phonon scattering and with one isotope of each element, but is held at 0.51 W/(m K).", "By the fitted force constants, the lowest optical mode at Γ is 80 cm⁻¹, with 90% of its kinetic energy on O (50% on O1 and 40% on O2); and the lowest mode of the waves that double the cell, at q = (1/2, 0, 1/2), is 47 cm⁻¹, with 41% of its kinetic energy on Sr, 37% on Bi and 23% on O (18% on O2). A mode can be low because its atoms are heavy, so these shares needn't show which atom is held most loosely.", "At 600 K its phonons are strongly damped. Heat then also shifts their frequencies, which is left out, and can change the value by a third or more.", "A separate calculation of its harmonic spectrum, by frozen waves, found no imaginary mode at its own wavevectors.", "The remaining notes are on the crystal's structure and ground state.", "The gap depends on the magnetic order: on the k-points of the final runs in r²SCAN+U, an order with opposed spins at +1.9 meV per Ni has a gap about 0.5 eV wider than the given order's."]}, "run_times": {"this_property": ["Drawing of randomly displaced supercells: 1 s on 4 vCPUs (AMD EPYC).", "r²SCAN+U single point, 132 runs (spin-polarised): from 20 s (30 atoms, 50 k-points) to 4.2 min (50 atoms, 50 k-points) on 16 vCPUs, summing to 2.4 h.", "phono3py and FourPhonon, phonon Boltzmann transport with three-phonon scattering and randomly sampled four-phonon processes, after a fit of force constants to given forces (10 atoms, 810 three-phonon q-points): 2.6 min on 16 vCPUs (AMD EPYC).", "Together these used 40 vCPU-hours."]}}